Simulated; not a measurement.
{"formula": "Ba2YBiO6", "space_group": "R-3", "property": "elastic stiffness", "method": {"name": "r²SCAN, from the stresses under small strains with the atoms relaxed, at 0 K", "program": "dft", "known_error": "In our tests of r²SCAN on semiconductors and insulators without moments, the bulk modulus was typically 6% from the measured one (167 crystals), and the shear modulus 4%, mostly too high (57)."}, "notes": ["The values leave out spin–orbit coupling.", "The remaining notes are on the crystal's structure and ground state.", "The gap in r²SCAN is typically 20 to 30% too narrow, by our tests."], "caution": "Some of these results are doubtful; see the notes after them.", "structure": {"cell": {"a": 6.09, "c": 14.818}, "sites": [["Ba", "6c", 0, 0, 0.2505], ["Y", "3a", 0, 0, 0], ["Bi", "3b", 0, 0, 0.5], ["O", "18f", 0.011, 0.4622, 0.2479]], "relaxed_in": "r²SCAN", "starting_structure": "a calculated one from the Alexandria database"}, "values": {"bulk_modulus_GPa": null, "shear_modulus_GPa": null, "young_modulus_GPa": null, "poisson_ratio": null, "elastically_stable": null, "elastic_constants_GPa": null, "density_g_per_cm3": 7.0}, "ground_state": {"method": "r²SCAN", "program": "dft", "energy_above_hull_meV_per_atom": 0, "magnetic_order": "none"}, "notes_on_the_results": {"notes": ["A strain of about 1% moves atoms by up to 0.42 Å, too far for the stresses to be taken as linear in it, so there are no reliable elastic constants. The crystal is very soft along that motion, or unstable. Atoms of the site O move furthest, one of them roughly along a, under the strain ε₃ = +1%, ε₄ = +1.5% (x along a and y in the plane of a and b).", "A linear fit to the stresses all the same gives, in GPa, C₁₁ = 177, C₁₂ = 118, C₁₃ = 98.5, C₃₃ = 176, C₄₄ = 50.4, C₁₄ = 5.5, C₁₅ = 4.3 (atoms relaxed under strains of about 1%, x along a and y in the plane of a and b). Hill's mean of those gives a bulk modulus of 129 GPa and a shear modulus of 38.8 GPa. These numbers may be far off, and don't count as results."]}, "run_times": {"this_property": ["r²SCAN relaxation in a fixed cell for the elastic constants, 4 runs (10 atoms, 5×5×5 k-mesh): from 18 s (5 steps) to 27 s (11 steps) on 16 vCPUs (AMD EPYC), summing to 90 s."]}}